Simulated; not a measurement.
{"formula": "Pb3O4", "space_group": "P4_2/mbc", "property": "relaxed structure and ground state", "method": {"name": "rVV10", "program": "VASP 6.6.1", "in_general": "The crystal is relaxed with density functional theory in VASP, a plane-wave PAW code, using rVV10, a nonlocal van der Waals functional, with spin. DFT starts from a learned potential's guess (PET-MAD or PET-OMat) where that lies near the starting structure, and from the starting structure too where the guess goes far. A few collinear magnetic orders are tried wherever a moment survives, and the relaxation keeps the starting symmetry unless such an order lowers it. All this is at 0 K, for perfectly ordered crystals, without zero-point energy, spin–orbit coupling or a Hubbard U. VASP gives the energies, forces and stresses, and our own optimiser moves the atoms and the cell, with the stress corrected for the finite cutoff.", "caveats": ["Spin–orbit coupling, which is left out, may narrow or close this gap. In our tests on 186 insulators with lead, pooled over methods from PBE and r²SCAN to hybrids and G₀W₀, it took 0.3 eV off the gap in the median, and up to 1.4."]}, "structure": {"cell": {"a": 8.942, "c": 6.81}, "sites": [["Pb", "4d", 0, 0.5, 0.25], ["Pb", "8h", 0.1427, 0.1612, 0], ["O", "8g", 0.3266, 0.8266, 0.25], ["O", "8h", 0.0933, 0.6384, 0]], "relaxed_in": "rVV10", "starting_structure": "a measured one from the Crystallography Open Database", "before_relaxation": {"space_group": "P4_2/mbc", "cell": {"a": 8.811, "c": 6.563}, "sites": [["Pb", "4d", 0, 0.5, 0.25], ["Pb", "8h", 0.14, 0.163, 0], ["O", "8g", 0.329, 0.829, 0.25], ["O", "8h", 0.096, 0.637, 0]]}}, "values": {"volume_Å3_per_atom": 19.44, "density_g_per_cm3": 8.36, "formation_energy_eV_per_atom": -1.15, "band_gap_eV": 1.0, "least_direct_gap_eV": 1.07, "magnetic_order": "none"}, "measured": ["Measured at 293 K: a = 8.811 Å and c = 6.563 Å (Gavarri and Weigel, Journal of Solid State Chemistry, 1975; COD 9012124). The relaxed volume is 6.9% larger. In the measured cell, the relaxed fractional coordinates put every atom within 0.03 Å of its measured place."], "notes_on_the_results": {"notes": ["Relaxed Pb₃O₄: space group P4_2/mbc, 28 atoms in the primitive cell, 19.44 Å³ per atom, 8.36 g/cm³", "Neighbours: Pb1 has 6 O (2 at 2.19 and 4 at 2.26 Å) [PbO₆ octahedron, angles 82 to 99°]. Pb2 has 4 O (2 at 2.27, 1 at 2.37 and 1 at 2.77 Å) [PbO₄, all to one side, with angles of 71, 86, 97 and 145°]. O1 has 3 Pb (1 at 2.19 and 2 at 2.27 Å). O2 has 4 Pb (2 at 2.26, 1 at 2.37 and 1 at 2.77 Å). The shortest Pb–Pb distance is 3.40 Å.", "Formation energy: −1.150 eV per atom, from fcc Pb (space group Fm-3m) and O₂ molecules.", "Magnetism: no moments survive from a start with parallel spins.", "Band gap (rVV10): 1.00 eV, indirect, from M to Γ. The least direct gap is 1.07 eV, at Γ. Spin–orbit coupling, which is left out, may narrow or close this gap. In our tests on 186 insulators with lead, pooled over methods from PBE and r²SCAN to hybrids and G₀W₀, it took 0.3 eV off the gap in the median, and up to 1.4."]}, "run_times": {"this_calculation": ["VASP, rVV10 single point, 2 runs (28 atoms): 2.5 min (54 k-points) and 3.3 min (8 k-points, spin-polarised, light settings) on 32 vCPUs (AMD EPYC).", "The learned potential PET-OMat, finite-difference Hessian to precondition DFT's relaxation, 2 runs (28 atoms): 11 s each on 4 vCPUs (AMD EPYC).", "VASP, rVV10 relaxation, 2 runs (28 atoms): 4.0 min (16 k-points, 3 steps) and 5.4 min (8 k-points, 4 steps) on 32 vCPUs (AMD EPYC).", "VASP, rVV10 single point with band energies (28 atoms, 16 k-points, bands at 34 k-points): 4.0 min on 32 vCPUs (AMD EPYC).", "Together these used 10 vCPU-hours."]}}